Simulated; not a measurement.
{"formula": "EuTc(PO4)2", "space_group": "C2/m", "property": "orbital make-up of the electronic states", "method": {"name": "r²SCAN, with Löwdin's projections of the states", "program": "our DFT code", "known_error": "In our tests on 61 crystals, our DFT code and VASP agreed within 0.05 eV on a centre and 1 point on a share nine times in ten, but another choice of orbitals often changes a share by 10 to 60% of itself, and typically moves a centre by 0.1 eV, or by 0.3 for an early metal's d and 0.7 for a metal's p."}, "notes": ["Our DFT code projects the states on free atoms' orbitals, made orthogonal by Löwdin's method, and our own script averages over energy, so counts and shares are approximate.", "A shell's centre is the mean energy of the middle 80% of its filled states, over all its element's atoms, and its marks are the means around their 10% and 90% points. Its count includes its share of the bonds, so a formally empty shell has one too.", "What a shell has below the lowest energy that is counted, as in the 2s bands of N, O and F, is left out, so its count can be short.", "Energies are from the Fermi level, and states are counted down to −12 eV. A shell may have gaps between its marks, so its centre is a mean and needn't be a level. Weight in a distant band can pull a mark far out, and the centre too.", "Densities of states are of both spins, and are converged to about 5%, except beside narrow peaks and in dips. Those at the Fermi level are averaged over about 0.1 eV, so beside a steep edge they take in its tail.", "The rest of the states lies in shells that aren't named, such as most elements' outer s, or in no orbital, as between the atoms. Most metals' empty p shells aren't projected on, so their neighbours' counts and shares take in part of that weight.", "The d shell of Eu is wide enough to take in part of the neighbours' states, so its weight in the filled states and at the Fermi level can be too high.", "These states are calculated without spin–orbit coupling, which would split Eu 4f.", "The remaining notes are on the crystal's structure and ground state.", "r²SCAN can make the volume of a compound of divalent Eu 5% too small.", "r²SCAN can give a metal moments that are too large, or that the real one lacks, and can choose the wrong order."], "caution": "The crystal's structure or ground state is in some doubt; see the notes after the results.", "structure": {"cell": {"a": 8.013, "b": 5.269, "c": 7.254, "beta": 93.06}, "sites": [["Eu", "2a", 0, 0, 0], ["Tc", "2c", 0, 0, 0.5], ["P", "4i", 0.3677, 0, 0.7209], ["O", "4i", 0.2438, 0, 0.5542], ["O", "4i", 0.2967, 0, 0.91], ["O", "8j", 0.0205, 0.2587, 0.2925]], "relaxed_in": "r²SCAN", "starting_structure": "a calculated one from the Open Quantum Materials Database"}, "values": {"filled_shells": {"Eu 5d": {"electrons_per_atom": 0.8, "centre_eV": -6.05, "lower_mark_eV": -9.0, "upper_mark_eV": -3.8}, "Eu 4f": {"electrons_per_atom": 6.7, "centre_eV": -0.43, "lower_mark_eV": -0.7, "upper_mark_eV": -0.2}, "Tc 4d": {"electrons_per_atom": 4.9, "centre_eV": -4.38, "lower_mark_eV": -9.4, "upper_mark_eV": -1.3}, "P 3p": {"electrons_per_atom": 1.0, "centre_eV": -7.95, "lower_mark_eV": -9.3, "upper_mark_eV": -5.1}, "O 2p": {"electrons_per_atom": 5.0, "centre_eV": -5.76, "lower_mark_eV": -9.3, "upper_mark_eV": -3.5}}, "states_at_the_fermi_level_per_eV_per_atom": 0.28, "mean_states_per_eV_per_atom_in_ranges_from_the_fermi_level": {"−1.5 to 0 eV": 0.4, "−0.3 to 0 eV": 0.49, "0 to 0.3 eV": 0.22, "0 to 1.5 eV": 0.17}, "shares_at_the_fermi_level_percent": {"Eu 4f": 73, "Tc 4d": 22, "O 2p": 3, "the rest": 1}, "states_at_the_fermi_level_per_eV_per_atom_of_its_element": {"Eu 5d": 0.007, "Eu 4f": 2.49, "Tc 4d": 0.76, "P 3p": 0.007, "O 2p": 0.013}}, "ground_state": {"method": "r²SCAN", "program": "our DFT code", "energy_above_hull_meV_per_atom": 0, "magnetic_order": "ferrimagnetic", "kind_of_order_is_decided_in_this_method": false}, "notes_on_the_results": {"notes": ["Within 1.5 eV of the Fermi level the density of states, per eV and atom and averaged over about 0.1 eV, is highest (1.21) at −0.35 eV. It stays above half of that from −0.62 to −0.23 eV. Unaveraged, it is under 0.002, as in a gap or a very light band, from about +1.04 to +1.59 eV.", "The remaining notes are on the crystal's structure and ground state.", "The magnetic order is undecided, since the lowest states are too close to rank with confidence.", "r²SCAN puts europium's filled 4f states too high, which often closes a gap, and then makes its magnetic order unreliable. In that functional the crystal's electrons nearly fill whole bands, so the real one may well be a semiconductor."]}, "run_times": {"this_property": ["Our DFT code, r²SCAN single point with density of states (12 atoms, 320 k-points, 2,025-point k-mesh for the density of states, spin-polarised): 47 s on 16 vCPUs (AMD EPYC)."]}}